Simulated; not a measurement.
{"formula": "BaRh12Si6", "space_group": "R-3m", "property": "optical response and colour of a metal", "method": {"name": "r²SCAN", "program": "dft", "known_error": "In our tests on 21 metals, its reflectance near 633 nm missed the measured one by 4 percentage points in the median, but by 19 to 28 in copper, TiN and AuAl₂, and in an earlier test by 38 in VN."}, "notes": ["The spectrum is that of independent particles, without local fields or spin–orbit coupling. The free electrons' damping isn't calculated, but taken as 0.1 eV. The transitions between bands are smeared by 0.1 eV, and their lifetimes, which would smooth peaks and dips, are left out.", "A reflectance is a flat surface's at normal incidence, and the colour is that of its mirror reflection in daylight. They and ε are means over polarisations. The film is free-standing and has that mean ε, and the sunlight is AM1.5G. The sphere is far smaller than the wavelength, and a value for a range is a mean over photon energy.", "The lowest plasmon is taken as the first energy at which ε₁ rises through zero with an ε₂ under 2, or under 5 if that zero is sharp. The strongest peak of energy loss can lie far higher. Over 8 eV ε₁ often grazes zero, so the plasmon can be many eV wide, and another zero could have counted. Its energy hasn't been tested against measurement."], "structure": {"cell": {"a": 11.049, "c": 8.295}, "sites": [["Ba", "3a", 0, 0, 0], ["Rh", "18g", 0.3667, 0, 0.5], ["Rh", "18h", 0.0871, 0.9129, 0.3632], ["Si", "18h", 0.1446, 0.8554, 0.6154]], "relaxed_in": "r²SCAN", "starting_structure": "a calculated one from the Alexandria database"}, "values": {"unscreened_plasma_energy_of_free_electrons_eV": 3.14, "least_unscreened_plasma_energy_over_polarisations_eV": 3.08, "polarisation_of_plasmon_and_onset": "none, as they are those of the mean ε", "lowest_plasmon_eV": 17.63, "interband_onset_eV": null, "reflectance_percent": {"450 nm": 48, "550 nm": 51, "633 nm": 51, "650 nm": 51}, "permittivity_at_633_nm": {"ε1": 1.2, "ε2": 18}, "interband_ε2": {"0.5 eV": 76, "0.75 eV": 48, "1 eV": 30, "1.25 eV": 25, "1.5 eV": 19, "2 eV": 18, "3 eV": 12, "5 eV": 6.7}, "colour_CIELAB": {"L*": 76, "a*": 0, "b*": 3, "C*": 3}, "sunlight_absorbed_by_an_opaque_piece_percent": 44, "daylight_through_a_10_nm_film_percent": 27, "width_of_hyperbolic_range_eV": 0.0, "absorption_of_a_small_sphere_in_water_um2_per_um3": {"400 to 700 nm": 17, "700 to 1350 nm": 6.4}, "mean_interband_ε2_from_800_to_2500_nm": 37}, "ground_state": {"method": "r²SCAN", "program": "dft", "energy_above_hull_meV_per_atom": 0, "magnetic_order": "none"}, "notes_on_the_results": {"notes": ["The free electrons' plasma energy is 3.14 eV (3.1 across c and 3.3 along c). The mean ε₁ first rises through zero at 1.68 eV, but with an ε₂ of 19 that is too damped to count as a plasmon. The lowest zero that is sharp, or has little loss, is the plasmon at 17.63 eV.", "The mean ε₂ of the transitions between bands is already over 1 at 0.3 eV, the lowest energy that is looked at, so no onset is given. A clear window, in which it stays under 1 just above the plasmon, is looked for only where the plasmon lies under 5 eV.", "The absorption of a small sphere of it in water has no strong, clear peak between 0.5 and 5 eV, but rises to 56 μm² per μm³ by 5 eV. The sphere's plasmon needs ε₁ near −3.5 and a small ε₂.", "From 3.30 eV to 4.16 eV, ε₁ is negative for one polarisation and positive for another, and that is the widest of several such stretches. But to count as hyperbolic it has to be larger in size than ε₂ in both, and no such range is 0.05 eV wide. Within that stretch it comes nearest at 3.69 eV, where ε is −1.0 + 9.2i across c and 1.1 + 9.9i along c."]}, "run_times": {"this_property": ["r²SCAN single point with independent-particle optics (19 atoms, 208 k-points, 276 bands, k·p interpolation between the k-points): 4.5 min on 4 vCPUs (AMD EPYC)."]}}